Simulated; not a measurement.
{"formula": "BaLaCu2As2", "space_group": "P-3m1", "property": "orbital make-up of the electronic states", "method": {"name": "r²SCAN, with Löwdin's projections of the states", "program": "our DFT code", "known_error": "In our tests on 61 crystals, our DFT code and VASP agreed within 0.05 eV on a centre and 1 point on a share nine times in ten, but another choice of orbitals often changes a share by 10 to 60% of itself, and typically moves a centre by 0.1 eV, or by 0.3 for an early metal's d and 0.7 for a metal's p."}, "notes": ["Our DFT code projects the states on free atoms' orbitals, made orthogonal by Löwdin's method, and our own script averages over energy, so counts and shares are approximate.", "A shell's centre is the mean energy of the middle 80% of its filled states, over all its element's atoms, and its marks are the means around their 10% and 90% points. Its count includes its share of the bonds, so a formally empty shell has one too.", "Energies are from the Fermi level, and states are counted down to −12 eV, or −17 for Ba 5p, La 5d, As 4s and As 4p. A shell may have gaps between its marks, so its centre is a mean and needn't be a level. Weight in a distant band can pull a mark far out, and the centre too.", "Densities of states are of both spins, and are converged to about 5%, except beside narrow peaks and in dips. Those at the Fermi level are averaged over about 0.1 eV, so beside a steep edge they take in its tail.", "The rest of the states lies in shells that aren't named, such as most elements' outer s, or in no orbital, as between the atoms. Most metals' empty p shells aren't projected on, so their neighbours' counts and shares take in part of that weight.", "The empty d shell of Ba is projected on for the shares, and not for the counts.", "The d shells of Ba and La are wide enough to take in part of the neighbours' states, so their weight in the filled states and at the Fermi level can be too high.", "The f shell of La is empty in the free atom, so its count is mixed in from other states, and its weight in the filled states and at the Fermi level depends much on the projection.", "These states are calculated without spin–orbit coupling, which would split Ba 5p."], "values": {"filled_shells": {"Ba 5p": {"electrons_per_atom": 6.0, "centre_eV": -14.22, "lower_mark_eV": -14.6, "upper_mark_eV": -13.4}, "La 5d": {"electrons_per_atom": 2.3, "centre_eV": -2.64, "lower_mark_eV": null, "upper_mark_eV": -0.2}, "La 4f": {"electrons_per_atom": 0.2, "centre_eV": -2.36, "lower_mark_eV": -5.3, "upper_mark_eV": -0.4}, "Cu 3d": {"electrons_per_atom": 9.7, "centre_eV": -3.5, "lower_mark_eV": -4.3, "upper_mark_eV": -2.4}, "As 4s": {"electrons_per_atom": 1.6, "centre_eV": -11.31, "lower_mark_eV": -11.9, "upper_mark_eV": -8.7}, "As 4p": {"electrons_per_atom": 4.3, "centre_eV": -3.28, "lower_mark_eV": -5.3, "upper_mark_eV": -1.5}}, "states_at_the_fermi_level_per_eV_per_atom": 0.55, "mean_states_per_eV_per_atom_in_ranges_from_the_fermi_level": {"−1.5 to 0 eV": 0.23, "−0.3 to 0 eV": 0.35, "0 to 0.3 eV": 0.66, "0 to 1.5 eV": 0.47}, "shares_at_the_fermi_level_percent": {"La 5d": 42, "Ba 5d": 32, "As 4p": 6, "Cu 3d": 4, "La 4f": 3, "the rest": 12}, "states_at_the_fermi_level_per_eV_per_atom_of_its_element": {"Ba 5d": 1.06, "La 5d": 1.39, "La 4f": 0.092, "Cu 3d": 0.066, "As 4s": 0.003, "As 4p": 0.1}}, "structure": {"cell": {"a": 4.224, "c": 9.02}, "sites": [["Ba", "1a", 0, 0, 0], ["La", "1b", 0, 0, 0.5], ["Cu", "2d", "1/3", "2/3", 0.2775], ["As", "2d", "1/3", "2/3", 0.7351]], "relaxed_in": "r²SCAN", "starting_structure": "a calculated one from the Alexandria database"}, "ground_state": {"method": "r²SCAN", "program": "our DFT code", "energy_above_hull_meV_per_atom": 82, "magnetic_order": "none"}, "notes_on_the_results": {"notes": ["Part of La 5d lies far down, among the s bands, which pull its lower mark down to −8.1 eV, so that isn't given as a value.", "Within 1.5 eV of the Fermi level the density of states, per eV and atom and averaged over about 0.1 eV, is highest (0.98) at the upper end of that range. Within 1.5 eV of the Fermi level it is lowest (0.11) at −0.75 eV."]}, "run_times": {"this_property": ["Our DFT code, r²SCAN single point with density of states, 2 runs (6 atoms, 400 k-points, 2,592-point k-mesh for the density of states): 14 to 16 s each on 16 vCPUs (AMD EPYC).", "Of these, the runs added for the analysis of the shells (methods run: r²SCAN) used 4.3 vCPU-minutes.", "Of these, the runs added for the analysis of the Fermi level (methods run: r²SCAN) used 3.7 vCPU-minutes.", "A calculation may also rest on runs that weren't added for it."]}}